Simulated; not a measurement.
{"molecule": "NbFCl2", "what": "How dichlorofluoroniobium ionises, takes up an electron and breaks into ions, in the gas", "formula": "Cl2FNb", "about": "Each species is calculated as one molecule in vacuum, in its lowest form found. Molecules are chosen to fill series, and some have never been made.", "series": ["The ions of MFCl2, in the gas", "The ions of NbFₙCl2, in the gas", "The ions of NbF₃₋ₙClₙ, in the gas", "The ions of NbFClₙ, in the gas", "Ions by the loss of F from MFCl2, in the gas", "Ions by the loss of F from NbFₙCl2, in the gas", "Ions by the loss of F from NbF₃₋ₙClₙ, in the gas", "Ions by the loss of F from NbFClₙ, in the gas", "Ions by the loss of Cl from MFCl2, in the gas", "Ions by the loss of Cl from NbFₙCl2, in the gas", "Ions by the loss of Cl from NbF₃₋ₙClₙ, in the gas", "Ions by the loss of Cl from NbFClₙ, in the gas"], "method": {"program": "PySCF 2.15.1, with density fitting. Our own code converges most of its orbitals, by direct minimisation, moves the atoms, and does some of its sums in a faster order.", "structures": "Relaxed in ωB97X-D3(BJ) and def2-TZVP (def2-SVP on C and H past 12 atoms), with core potentials beyond Kr, and with diffuse s and p functions for an anion. Differences of its forces gave the harmonic vibrations. Hirshfeld's charges and spins rest on spherical, spin-restricted Hartree–Fock atoms in their ground configurations, with fractional fillings.", "search": "A neutral's shapes, conformers and spins were searched with the learned potential OrbMol-v2, and then with DFT. Each ion was relaxed in its likely spins, first in def2-SVP, from the neutral's structure, from forms that the potential proposed and, with up to 8 atoms, from stretched and bent ones. It's the lowest form that any start reached, even if its bonds changed. Other isomers weren't searched for, and may lie lower.", "energies": "Differences of single points on those structures, with all electrons and scalar relativity (X2C), in x2c-TZVPPall with diffuse s, p and d functions (on H, x2c-TZVPall with a diffuse s). Each electronic state is the lowest found in ωB97X-D3(BJ), and the other methods start from it. Open shells are unrestricted, and so is a singlet where that was found to lower it. The main method is ωB97M-V, whose VV10 term is added after convergence, and B2GP-PLYP is a double hybrid. Each species has the spin that is lowest in ωB97M-V, unless all three other functionals put another lower. PBE0, and r²SCAN more so, tend to spread a hole or an extra electron too widely, which makes such ions too stable. An anion counts only if it holds its electron, in ωB97M-V and at its own structure, since the energy of one that doesn't depends on the basis.", "CCSD(T)": "On BHandHLYP's determinant of the same state, in x2c-QZVPPall with diffuse s to f functions (on H, x2c-TZVPPall with diffuse s and p). The empty orbitals are cut to the natural ones with fillings over about 10⁻⁴, and MP2 adds the rest. The valence is correlated, with the outer core of groups 1 to 12 and the filled d shell of groups 13 and 14. It isn't extrapolated to a complete basis.", "shared_terms": "Every method's value includes the same spin–orbit shift, from two-component X2C with Boettger's screening, in a split-valence basis, with 30% exact and 70% non-collinear Slater exchange, whose spin part is scaled where a transition metal's spin would otherwise change. In tests that scaling itself lowered a state by up to 0.14 eV (2% of an ionisation energy), and which states had it isn't recorded. The shift can also miss much of a degenerate level's lowering, which matters most in small radicals of heavy metals. Adiabatic values and thresholds are for 0 K, with the same unscaled zero-point energies. Vertical ones have none. An affinity is positive where the anion lies below the neutral.", "neutrals_whose_search_was_refined_in_PBE0-D3(BJ)_in_dft": ["NbCl2"]}, "checks_against_measurements": ["On 24 measured vertical ionisation energies of transition metals' compounds (d⁰ and d¹⁰ halides and oxides, metallocenes and two carbonyls), ωB97M-V is off by a mean of 0.22 eV (2.3%), which passes the limit of 5% that was set beforehand, as do its trends. It had no case like this one, so this counts as unchecked.", "On 23 measured adiabatic ionisation energies of transition metals' compounds (small oxides, carbonyls, Cp compounds and three monofluorides), ωB97M-V is off by a mean of 0.22 eV (2.9%), which passes the limit of 5% that was set beforehand, as do its trends. It had no case like this one, so this counts as unchecked.", "On 36 measured adiabatic electron affinities of transition metals' compounds (mostly oxides and carbonyls, with only two halides), ωB97M-V is off by a mean of 0.20 eV (9.8%), which passes the limit of 12% that was set beforehand, as do its trends. It had no case like this one, so this counts as unchecked.", "On 14 measured vertical detachment energies (two thirds of them of metal halides' closed-shell anions), ωB97M-V is off by a mean of 0.13 eV (2.7%), but that is too few to judge. It gave no value for 1 more. Its mean signed error is -2.0%, and its largest is 0.22 eV. Its differences between related molecules are 17% off, and 5 of the 5 that are clearly not zero have the right sign. The other methods' mean errors are PBE0-D3(BJ) 11.1% on 14, r²SCAN-D4 15.0% on 14, B2GP-PLYP-D3(BJ) 5.4% on 14, CCSD(T) 1.2% on 14.", "On 16 measured thresholds of dissociative ionisation (of halomethanes, three hydrides and three carbonyls), ωB97M-V is off by a mean of 0.25 eV (2.1%), which passes the limit of 3% that was set beforehand, as do its trends. It had no case like this one, so this counts as unchecked.", "Vertical affinities and the other thresholds have no check of their own."], "check_of_the_search": "120 of these molecules, of up to 25 atoms, were drawn at random and calculated again from other starts, with twice the search. Of 63 main-group ones, 59 kept their ionisation energies and adiabatic affinity within 0.05 eV (about 0.5% of an ionisation energy), and in 1 a value changed by over 0.2 eV or only one search found the ion. Of 57 with a transition metal, 54 kept their ionisation energies and adiabatic affinity within 0.05 eV (about 0.5% of an ionisation energy), and in none a value changed by over 0.2 eV or only one search found the ion.", "check_in_a_second_code": "Psi4 1.11 repeated ωB97M-V's single points for 56 small molecules drawn at random, from its own first guess and with no search for the electronic state. Of 99 adiabatic ionisation energies and affinities, 88 agree within 0.02 eV (about 0.2% of an ionisation energy, or 1% of an affinity), and 9 differ by over 0.1 eV. In 8 of those Psi4's total energies are the higher, as they would be if it stopped in a higher state. The median difference is 0.3 meV. ", "doubts": ["Some of these results are doubtful; see the notes after them."], "ionisation": {"vertical_ionisation_energy": {"eV": {"ωB97M-V": 8.52, "PBE0-D3(BJ)": 8.45, "r²SCAN-D4": 8.23, "B2GP-PLYP-D3(BJ)": 8.32, "CCSD(T)": 8.38}, "agreement": "They agree on its sign, and span 0.29 eV (3% of ωB97M-V's).", "of_which_eV": {"spin–orbit": 0.0}}, "adiabatic_ionisation_energy": {"eV": {"ωB97M-V": 8.28, "PBE0-D3(BJ)": 8.2, "r²SCAN-D4": 8.04, "B2GP-PLYP-D3(BJ)": 8.12, "CCSD(T)": 8.18}, "agreement": "They agree on its sign, and span 0.24 eV (3% of ωB97M-V's).", "of_which_eV": {"zero-point": 0.02, "spin–orbit": 0.0}}, "the_ion's_relaxation_from_the_neutral's_structure_in_ωB97M-V_eV": -0.26, "the_orbital_that_is_emptied_in_ωB97M-V": {"percent_on": {"Nb 4d": 73, "Cl 3p": 22, "beyond the free atoms' filled and partly filled shells": 5}, "rms_radius_Å": 1.5, "without_that_electron_it_is_a": "doublet"}}, "attachment": {"vertical_electron_affinity": {"eV": {"ωB97M-V": 1.28, "PBE0-D3(BJ)": 1.36, "r²SCAN-D4": 1.27, "B2GP-PLYP-D3(BJ)": 1.26, "CCSD(T)": 1.29}, "agreement": "They agree on its sign, and span 0.10 eV (8% of ωB97M-V's).", "of_which_eV": {"spin–orbit": 0.0}}, "adiabatic_electron_affinity": {"eV": {"ωB97M-V": 1.73, "PBE0-D3(BJ)": 1.72, "r²SCAN-D4": 1.65, "B2GP-PLYP-D3(BJ)": 1.66, "CCSD(T)": 1.71}, "agreement": "They agree on its sign, and span 0.08 eV (5% of ωB97M-V's).", "of_which_eV": {"zero-point": 0.02, "spin–orbit": 0.0}}, "anion's_vertical_detachment_energy": {"eV": {"ωB97M-V": 2.13, "PBE0-D3(BJ)": 2.18, "r²SCAN-D4": 2.07, "B2GP-PLYP-D3(BJ)": 2.08, "CCSD(T)": 2.12}, "agreement": "They agree on its sign, and span 0.11 eV (5% of ωB97M-V's).", "of_which_eV": {"spin–orbit": -0.01}}, "the_ion's_relaxation_from_the_neutral's_structure_in_ωB97M-V_eV": -0.43, "the_extra_electron's_orbital_in_the_relaxed_anion_in_ωB97M-V": {"percent_on": {"Nb 4d": 84, "F 2p": 7, "beyond the free atoms' filled and partly filled shells": 5}, "rms_radius_Å": 1.3, "without_that_electron_it_is_a": "triplet"}}, "breaking": {"a_threshold_is": "The least energy that an electron has to bring, for two parts at rest in their lowest forms. An ion can appear later than that, since no barrier or rate of breaking is calculated, and attachment happens only at the molecule's resonances, which aren't calculated either. A negative threshold means that the step gives out energy. To break a bond into neutrals or an ion pair, an electron usually has to excite the molecule first, which can take several eV more than the energy given. Only the breaks that are listed were calculated, and another, such as one within a ligand or the loss of H2 or HX, may need less.", "breaks": [{"parts": [{"species": "NbCl2", "name": "niobium dichloride", "spins": {"NbCl2": "quartet", "NbCl2⁺": "triplet", "NbCl2⁻": "triplet"}, "in_ωB97M-V_eV": {"adiabatic ionisation energy": 8.03, "adiabatic electron affinity": 1.46}}, {"species": "F", "name": "fluorine atom", "spins": {"F": "doublet", "F⁺": "triplet", "F⁻": "singlet"}, "in_ωB97M-V_eV": {"adiabatic ionisation energy": 17.43, "adiabatic electron affinity": 3.34}}], "thresholds": [{"bond dissociation energy at 0 K": "NbFCl2 → NbCl2 + F", "eV": {"ωB97M-V": 5.87, "PBE0-D3(BJ)": 5.73, "r²SCAN-D4": 5.89, "B2GP-PLYP-D3(BJ)": 5.81, "CCSD(T)": 5.81}, "agreement": "They agree on its sign, and span 0.16 eV (3% of ωB97M-V's).", "of_which_eV": {"zero-point": -0.06, "spin–orbit": 0.0}}, {"dissociative ionisation": "e⁻ + NbFCl2 → NbCl2⁺ + F + 2 e⁻", "eV": {"ωB97M-V": 13.9, "PBE0-D3(BJ)": 13.77, "r²SCAN-D4": 13.89, "B2GP-PLYP-D3(BJ)": 13.84, "CCSD(T)": 13.94}, "agreement": "They agree on its sign, and span 0.17 eV (1% of ωB97M-V's).", "of_which_eV": {"zero-point": -0.05, "spin–orbit": 0.0}, "dissociation_energy_of_NbFCl2⁺_into_these_in_ωB97M-V_eV": 5.62}, {"dissociative ionisation": "e⁻ + NbFCl2 → NbCl2 + F⁺ + 2 e⁻", "eV": {"ωB97M-V": 23.3, "PBE0-D3(BJ)": 23.16, "r²SCAN-D4": 23.41, "B2GP-PLYP-D3(BJ)": 23.18, "CCSD(T)": 23.13}, "agreement": "They agree on its sign, and span 0.28 eV (1% of ωB97M-V's).", "of_which_eV": {"zero-point": -0.06, "spin–orbit": 0.0}, "dissociation_energy_of_NbFCl2⁺_into_these_in_ωB97M-V_eV": 15.02}, {"dissociative attachment": "e⁻ + NbFCl2 → NbCl2⁻ + F", "eV": {"ωB97M-V": 4.4, "PBE0-D3(BJ)": 4.64, "r²SCAN-D4": 4.95, "B2GP-PLYP-D3(BJ)": 4.51, "CCSD(T)": 4.43}, "agreement": "They agree on its sign, and span 0.55 eV (12% of ωB97M-V's).", "of_which_eV": {"zero-point": -0.06, "spin–orbit": -0.02}, "dissociation_energy_of_NbFCl2⁻_into_these_in_ωB97M-V_eV": 6.13}, {"dissociative attachment": "e⁻ + NbFCl2 → NbCl2 + F⁻", "eV": {"ωB97M-V": 2.53, "PBE0-D3(BJ)": 2.51, "r²SCAN-D4": 2.6, "B2GP-PLYP-D3(BJ)": 2.46, "CCSD(T)": 2.46}, "agreement": "They agree on its sign, and span 0.14 eV (6% of ωB97M-V's).", "of_which_eV": {"zero-point": -0.06, "spin–orbit": 0.0}, "dissociation_energy_of_NbFCl2⁻_into_these_in_ωB97M-V_eV": 4.26}, {"ion pair": "e⁻ + NbFCl2 → NbCl2⁺ + F⁻ + e⁻", "eV": {"ωB97M-V": 10.56, "PBE0-D3(BJ)": 10.55, "r²SCAN-D4": 10.6, "B2GP-PLYP-D3(BJ)": 10.49, "CCSD(T)": 10.59}, "agreement": "They agree on its sign, and span 0.11 eV (1% of ωB97M-V's).", "of_which_eV": {"zero-point": -0.05, "spin–orbit": 0.0}}]}, {"parts": [{"species": "NbFCl", "name": "chlorofluoroniobium", "spins": {"NbFCl": "quartet", "NbFCl⁺": "triplet", "NbFCl⁻": "triplet"}, "in_ωB97M-V_eV": {"adiabatic ionisation energy": 7.97, "adiabatic electron affinity": 1.26}}, {"species": "Cl", "name": "chlorine atom", "spins": {"Cl": "doublet", "Cl⁺": "triplet", "Cl⁻": "singlet"}, "in_ωB97M-V_eV": {"adiabatic ionisation energy": 12.99, "adiabatic electron affinity": 3.59}}], "thresholds": [{"bond dissociation energy at 0 K": "NbFCl2 → NbFCl + Cl", "eV": {"ωB97M-V": 4.44, "PBE0-D3(BJ)": 4.39, "r²SCAN-D4": 4.47, "B2GP-PLYP-D3(BJ)": 4.4, "CCSD(T)": 4.36}, "agreement": "They agree on its sign, and span 0.11 eV (2% of ωB97M-V's).", "of_which_eV": {"zero-point": -0.04, "spin–orbit": -0.04}}, {"dissociative ionisation": "e⁻ + NbFCl2 → NbFCl⁺ + Cl + 2 e⁻", "eV": {"ωB97M-V": 12.41, "PBE0-D3(BJ)": 12.49, "r²SCAN-D4": 12.63, "B2GP-PLYP-D3(BJ)": 12.49, "CCSD(T)": 12.53}, "agreement": "They agree on its sign, and span 0.22 eV (2% of ωB97M-V's).", "of_which_eV": {"zero-point": -0.03, "spin–orbit": -0.04}, "dissociation_energy_of_NbFCl2⁺_into_these_in_ωB97M-V_eV": 4.13}, {"dissociative ionisation": "e⁻ + NbFCl2 → NbFCl + Cl⁺ + 2 e⁻", "eV": {"ωB97M-V": 17.42, "PBE0-D3(BJ)": 17.37, "r²SCAN-D4": 17.49, "B2GP-PLYP-D3(BJ)": 17.29, "CCSD(T)": 17.26}, "agreement": "They agree on its sign, and span 0.23 eV (1% of ωB97M-V's).", "of_which_eV": {"zero-point": -0.04, "spin–orbit": -0.01}, "dissociation_energy_of_NbFCl2⁺_into_these_in_ωB97M-V_eV": 9.15}, {"dissociative attachment": "e⁻ + NbFCl2 → NbFCl⁻ + Cl", "eV": {"ωB97M-V": 3.18, "PBE0-D3(BJ)": 3.47, "r²SCAN-D4": 3.67, "B2GP-PLYP-D3(BJ)": 3.27, "CCSD(T)": 3.13}, "agreement": "They agree on its sign, and span 0.54 eV (17% of ωB97M-V's).", "of_which_eV": {"zero-point": -0.05, "spin–orbit": -0.04}, "dissociation_energy_of_NbFCl2⁻_into_these_in_ωB97M-V_eV": 4.91}, {"dissociative attachment": "e⁻ + NbFCl2 → NbFCl + Cl⁻", "eV": {"ωB97M-V": 0.85, "PBE0-D3(BJ)": 0.87, "r²SCAN-D4": 0.89, "B2GP-PLYP-D3(BJ)": 0.9, "CCSD(T)": 0.83}, "agreement": "They agree on its sign, and span 0.07 eV (8% of ωB97M-V's).", "of_which_eV": {"zero-point": -0.04, "spin–orbit": 0.0}, "dissociation_energy_of_NbFCl2⁻_into_these_in_ωB97M-V_eV": 2.58}, {"ion pair": "e⁻ + NbFCl2 → NbFCl⁺ + Cl⁻ + e⁻", "eV": {"ωB97M-V": 8.83, "PBE0-D3(BJ)": 8.97, "r²SCAN-D4": 9.06, "B2GP-PLYP-D3(BJ)": 8.98, "CCSD(T)": 9.01}, "agreement": "They agree on its sign, and span 0.23 eV (3% of ωB97M-V's).", "of_which_eV": {"zero-point": -0.03, "spin–orbit": 0.0}}]}], "notes": ["In ωB97M-V the lowest dissociative ionisation here is e⁻ + NbFCl2 → NbFCl⁺ + Cl + 2 e⁻, at 12.41 eV. It's the lowest in the other methods too.", "In ωB97M-V the lowest dissociative attachment here is e⁻ + NbFCl2 → NbFCl + Cl⁻, at 0.85 eV. It's the lowest in the other methods too."]}, "structures": [{"species": "NbFCl2", "spin": "triplet", "⟨S²⟩_in_ωB97M-V": 2.0, "spins_relaxed": ["singlet", "triplet"], "electronic_energies_of_other_low_spins_over_this_one_eV": {"singlet": {"ωB97M-V": 0.19, "PBE0-D3(BJ)": 0.24, "r²SCAN-D4": 0.17, "B2GP-PLYP-D3(BJ)": 0.21, "note": "This is a mixture of spins (⟨S²⟩ is 0.77 in ωB97M-V), so the pure singlet's gap may differ much."}}, "starts_relaxed": {"by the learned potential": 34, "by DFT": 10}, "in_ωB97X-D3(BJ)": {"parts": [{"part": "Nb", "count": 1, "Hirshfeld_charge_e": 0.69, "Hirshfeld_spin": 1.83}, {"part": "F", "count": 1, "distances_Å": {"Nb–F": 1.847}, "Hirshfeld_charge_e": -0.24, "Hirshfeld_spin": 0.01}, {"part": "Cl", "count": 2, "distances_Å": {"Nb–Cl": 2.292}, "Hirshfeld_charge_e": -0.23, "Hirshfeld_spin": 0.08}], "angles_degrees": {"Cl–Nb–Cl": [111], "Cl–Nb–F": [124, 125]}, "zero_point_energy_eV": 0.113, "harmonic_wavenumbers_cm⁻¹": "92 101 102 405 411 704", "atoms_Å": "Nb 0.000 0.000 0.000; F 0.423 -1.796 0.073; Cl -2.025 0.819 -0.694; Cl 1.433 1.698 0.562"}}, {"species": "NbFCl2⁺", "spin": "doublet", "⟨S²⟩_in_ωB97M-V": 0.75, "spins_relaxed": ["doublet", "quartet"], "starts_relaxed": {"by the learned potential": 24, "by DFT": 9}, "in_ωB97X-D3(BJ)": {"parts": [{"part": "Nb", "count": 1, "Hirshfeld_charge_e": 1.08, "Hirshfeld_spin": 0.97}, {"part": "F", "count": 1, "distances_Å": {"Nb–F": 1.801}, "Hirshfeld_charge_e": -0.14, "Hirshfeld_spin": 0.01}, {"part": "Cl", "count": 2, "distances_Å": {"Nb–Cl": 2.188}, "Hirshfeld_charge_e": 0.03, "Hirshfeld_spin": 0.01}], "angles_degrees": {"Cl–Nb–Cl": [115], "Cl–Nb–F": [120]}, "zero_point_energy_eV": 0.132, "harmonic_wavenumbers_cm⁻¹": "55 117 161 483 531 788", "atoms_Å": "Nb 0.000 0.000 0.000; F 0.181 -1.668 0.655; Cl -1.977 0.710 -0.612; Cl 1.411 1.560 0.603"}}, {"species": "NbFCl2⁻", "spin": "quartet", "⟨S²⟩_in_ωB97M-V": 3.76, "spins_relaxed": ["doublet", "quartet"], "electronic_energies_of_other_low_spins_over_this_one_eV": {"doublet": {"ωB97M-V": 0.32, "PBE0-D3(BJ)": 0.41, "r²SCAN-D4": 0.32, "B2GP-PLYP-D3(BJ)": 0.35, "note": "This is a mixture of spins (⟨S²⟩ is 1.27 in ωB97M-V), so the pure doublet's gap may differ much."}}, "starts_relaxed": {"by the learned potential": 40, "by DFT": 16}, "in_ωB97X-D3(BJ)": {"parts": [{"part": "Nb", "count": 1, "Hirshfeld_charge_e": 0.23, "Hirshfeld_spin": 2.73}, {"part": "F", "count": 1, "distances_Å": {"Nb–F": 1.954}, "Hirshfeld_charge_e": -0.38, "Hirshfeld_spin": 0.07}, {"part": "Cl", "count": 2, "distances_Å": {"Nb–Cl": 2.413}, "Hirshfeld_charge_e": -0.43, "Hirshfeld_spin": 0.1}], "angles_degrees": {"Cl–Nb–Cl": [125], "Cl–Nb–F": [117]}, "zero_point_energy_eV": 0.092, "harmonic_wavenumbers_cm⁻¹": "67 76 119 309 351 570", "atoms_Å": "Nb 0.000 0.000 0.000; F 0.510 -1.883 -0.107; Cl -2.253 0.575 -0.642; Cl 1.678 1.556 0.765"}}], "notes_on_the_results": {"doubts": ["The methods disagree on the spin of NbCl2⁻: the quintet is lower in PBE0-D3(BJ) and r²SCAN-D4, by up to 0.48 eV. The relaxed NbCl2⁻ is taken as the triplet in every method.", "The methods disagree on the spin of NbCl2⁻: the singlet is lower in r²SCAN-D4, by up to 0.03 eV. The relaxed NbCl2⁻ is taken as the triplet in every method.", "The methods disagree on the spin of NbFCl⁻: the quintet is lower in PBE0-D3(BJ) and r²SCAN-D4, by up to 0.17 eV. The relaxed NbFCl⁻ is taken as the triplet in every method."]}, "run_times": ["search over shapes, conformers and spins, with the learned potential OrbMol-v2, 2 runs (3 to 4 atoms): 12 to 14 s each on 4 vCPUs (AMD EPYC).", "ωB97X-D3(BJ) relaxations of a neutral species, with its vibrations, and its single points in four functionals and with spin–orbit coupling, and its ions at that structure, its Hartree–Fock orbitals and its dipole in small fields, in PySCF, 5 runs (1 to 4 atoms): 14 to 1,206 s each on 4 vCPUs (AMD EPYC).", "CCSD(T) in a quadruple-zeta basis, in PySCF, 6 runs (4 atoms): 360 to 908 s each on 16 vCPUs (AMD EPYC, Intel Xeon).", "search over the ions' shapes, conformers and spins, with the learned potential OrbMol-v2, 3 runs (3 to 4 atoms): 18 to 28 s each on 4 vCPUs (AMD EPYC).", "ωB97X-D3(BJ) relaxations of a cation, with its vibrations, and its single points in four functionals and with spin–orbit coupling, in PySCF, 5 runs (1 to 4 atoms): 10 to 335 s each on 4 vCPUs (AMD EPYC).", "ωB97X-D3(BJ) relaxations of an anion, with its vibrations, and its single points in four functionals and with spin–orbit coupling, in PySCF, 5 runs (1 to 4 atoms): 13 to 1,264 s each on 4 vCPUs (AMD EPYC).", "CCSD(T) in a quadruple-zeta basis, in PySCF, 12 runs (3 atoms): 112 to 354 s each on 8 vCPUs (AMD EPYC, Intel Xeon).", "CCSD(T) in a quadruple-zeta basis, in PySCF, 6 runs (1 atoms): 6 to 10 s each on 4 vCPUs (AMD EPYC)."]}